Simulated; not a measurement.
{"formula": "Bi2O3", "space_group": "P2_1/c", "property": "doping limits", "method": {"name": "r²SCAN supercells of the charged native defects, at one k-point, corrected for their size, and set against HSE06's band edges", "program": "VASP 6.6.1, with our DFT code for the band edges and the permittivity, and pydefect 0.10.1 for the correction", "known_error": "Where two crystals' limits differed by 0.75 eV or more, the one with the lower value had reached the higher measured carrier density in 26 of 26 p-type pairs, mostly against three oxides, and 36 of 47 n-type ones, and in wide gaps the limits can be too hopeful by 0.7 eV or more."}, "notes": ["The limits are from vacancies of Bi and O; interstitial Bi and O; the antisites O on Bi and Bi on O. Net charges are in brackets, with any spin. With its electrons paired, each is taken at its usual charges, or, if it has none, at growing charges of both signs, up to one that is too great for it, and beyond 4 only as far as its ions' full charges lead. Unpaired electrons are tried where one of those states has a level for them. A listed state needn't be the defect's stable one anywhere in the gap, and at a high charge may include carriers that the host traps beside it. The supercell has 60 atoms, and its images lie 10.1 Å apart. There, at one mean-value k-point, away from Γ, VASP relaxed 81 defect structures with PBEsol, and then, with r²SCAN, each defect's best at each charge that it held. A relaxation stops, often at its first step in the second functional, once it is predicted to gain under 4 meV more in the first or 8 meV in the second, and that gain is counted. One that runs out of steps may have up to 50 meV left. The size correction (after Kumagai and Oba) uses a static permittivity of 22 to 42 by axis.", "A limit is the Fermi level at which the first of these native defects costs nothing, and says nothing of whether a dopant dissolves or is shallow.", "The remaining notes are on the crystal's structure and ground state.", "With spin–orbit coupling a gap in r²SCAN is usually too narrow, so it needn't be nearer the real one than the gap without."], "caution": "Some of these results are doubtful; see the notes after them.", "values": {"host_band_gap_eV": 3.37, "p_type_limit_above_valence_band_eV": 0.86, "n_type_limit_below_conduction_band_eV": 0.77, "growth_for_these_limits": "the best for each doping"}, "structure": {"cell": {"a": 5.869, "b": 8.224, "c": 7.514, "beta": 112.92}, "sites": [["Bi", "4e", 0.0239, 0.1822, 0.3624], ["Bi", "4e", 0.4588, 0.5418, 0.723], ["O", "4e", 0.2321, 0.5287, 0.991], ["O", "4e", 0.265, 0.5478, 0.373], ["O", "4e", 0.2771, 0.1964, 0.2086]], "relaxed_in": "r²SCAN", "starting_structure": "a measured one from the Crystallography Open Database"}, "ground_state": {"method": "r²SCAN", "program": "our DFT code", "energy_above_hull_meV_per_atom": 0, "magnetic_order": "none"}, "notes_on_the_results": {"notes": ["Aligned by the mean electrostatic potential, HSE06's valence-band top lies 0.45 eV below r²SCAN's, and its conduction-band bottom 0.18 eV above r²SCAN's, whose gap is 2.74 eV with the supercell's settings. These values leave out spin–orbit coupling, which narrows the ground state's gap by 0.28 eV. The chemical potentials are bounded by the crystal's competing phases, calculated in our DFT code with r²SCAN at 0 K, and by O₂ at 1000 K and 1 bar, with free energies from CODATA and the NIST-JANAF tables. Any lower form of its own formula is ignored.", "p-type limit: 0.86 eV, counted from the valence-band top into the gap. With the Fermi level there, the O vacancy (2+) costs nothing. This is in the growth that favours p-type doping most, with chemical potentials, counted from the elements at 0 K, of −1.56 eV for Bi and −1.10 eV for O, in equilibrium with O₂ gas at 1000 K and 1 bar.", "In that growth, with the Fermi level at the valence-band top, the formation energies, in the order in which the donors would pin it, are −1.72 eV for the O vacancy (2+), −1.80 eV for Bi on O (5+), −0.78 eV for interstitial Bi (5+), −0.22 eV for Bi on O (4+, spin 1/2), −0.20 eV for interstitial Bi (4+, spin 1/2), −0.05 eV for interstitial Bi (3+), 1.08 eV for Bi on O (3+), 0.44 eV for the O vacancy (+, spin 1/2), 2.14 eV for interstitial Bi (2+, spin 1/2), 4.14 eV for O on Bi (3+), 3.36 eV for Bi on O (2+, spin 1/2), 3.42 eV for O on Bi (2+, spin 1/2), 4.30 eV for O on Bi (+) and 4.91 eV for Bi on O (+). Where a defect costs more at a greater charge, by these energies it never takes that charge with the Fermi level in the gap. For a lower form of O on Bi (3+) there is only a rough estimate from PBEsol, by which it would pin the Fermi level later. Around the O vacancy (2+), its 4 nearest Bi (at first 2.21 to 2.64 Å away) move about 0.15 Å outwards.", "n-type limit: 0.77 eV, counted from the conduction-band bottom into the gap. With the Fermi level there, the Bi vacancy (3−) costs nothing. This is in the growth that favours n-type doping most, with chemical potentials, counted from the elements at 0 K, of 0.00 eV for Bi and −2.14 eV for O, in equilibrium with elemental Bi.", "In that growth, with the Fermi level at the conduction-band bottom, the formation energies, in the order in which the acceptors would pin it, are −2.30 eV for the Bi vacancy (3−), −3.23 eV for O on Bi (5−), −1.18 eV for interstitial O (2−), 0.31 eV for the Bi vacancy (2−, spin 1/2), 0.59 eV for O on Bi (3−), 2.81 eV for Bi on O (3−), 1.24 eV for interstitial O (−, spin 1/2), 2.83 eV for O on Bi (2−, spin 1/2), 3.23 eV for Bi on O (2−, spin 1/2), 2.95 eV for Bi on O (−) and 5.25 eV for O on Bi (−). Where a defect costs more at a greater charge, by these energies it never takes that charge with the Fermi level in the gap. Around the Bi vacancy (3−), its 4 nearest O (at first 2.12 to 2.52 Å away) move by 0.1 to 0.5 Å outwards.", "HSE06 often falls short in a gap this wide. DD-RSH-CAM, a hybrid whose exact exchange follows the crystal's screening in r²SCAN, puts the band edges 3.9 eV apart, by our DFT code and without spin–orbit coupling. In oxides that is often 0.5 eV or more too wide. With its edges in place of HSE06's, the same defects would give a p-type limit of 1.20 eV and an n-type limit of 0.95 eV. In our tests on four oxides and nitrides, published n-type limits lay within about 0.2 eV of DD-RSH-CAM's, and three p-type ones between the two hybrids'.", "A hole or an electron in a wide orbital that is made of a band's own states is taken to move with that band's edge from r²SCAN to HSE06. The formation energies above include that change, which is 0.90 eV for O on Bi (3+).", "The remaining notes are on the crystal's structure and ground state.", "Without spin–orbit coupling, a wide gap in r²SCAN of an oxide of Bi is typically within about 10% of the measured edge of absorption."]}, "run_times": {"this_property": ["Our DFT code, r²SCAN single point (20 atoms, 36 k-points): 8 s on 4 vCPUs (Intel Xeon).", "Our DFT code, HSE06 single point with band energies (20 atoms, 36 k-points, bands at 4 k-points): 87 s on 16 vCPUs (AMD EPYC).", "Our DFT code, r²SCAN single point with band energies (20 atoms, 60 k-points, bands at 4 k-points): 14 s on 4 vCPUs (Intel Xeon).", "Our DFT code, r²SCAN DFPT Γ-point phonons, permittivity and Born charges with their ground state (20 atoms, 48 k-points, 48-point k-mesh for the density and further k-points of its own for the field's response): 55 s on 16 vCPUs (AMD EPYC).", "pydefect, finite-size charge corrections, 107 runs: 2 to 3 s each on 4 vCPUs, summing to 4.3 min.", "Our DFT code, r²SCAN DFPT permittivity and Born charges with their ground state (20 atoms, 48 k-points, 48-point k-mesh for the density and further k-points of its own for the field's response): 25 s on 16 vCPUs (AMD EPYC).", "Our DFT code, RPA@r²SCAN dielectric matrix at one q-point with its ground state (20 atoms, 2 k-points, 1,393 empty bands, 150 eV screening cutoff): 38 s on 16 vCPUs (AMD EPYC).", "Our DFT code, DD-RSH-CAM single point (20 atoms, 36 k-points): 1.9 min on 16 vCPUs (AMD EPYC).", "Our DFT code, DD-RSH-CAM's screened stand-in single point with band energies (20 atoms, 36 k-points, bands at 4 k-points): 2.7 min on 16 vCPUs (AMD EPYC).", "Its runs, timed or not, include those on the perfect crystal, and any on an element, but not those behind its hull of competing phases."]}}